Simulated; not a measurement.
{"step": "a step that breaks O155–Al228, Al178–O286, O197–H287, O212–Al228 and O286–H288 and forms O154–H288, Al214–O238, Al275–O286 and O286–H287, on a path with more than one move of the atoms, which the search gave in place of Al–O + H₂O → Al–OH + H–O", "site": "one of the stack's own Al–O bonds", "place": "1.6 Å into the amorphous Al₂O₃ from interface 1, the Ga face, (0001), of GaN under Al₂O₃", "stack": "Al₂O₃ on GaN(0001)", "model": "The clean cell has 285 atoms and is 11.5 × 11.5 Å in the plane. It repeats 13 Å of GaN and 11 Å of amorphous Al₂O₃, with no vacuum. The cell is a periodic stack of 13 Å of GaN(0001), at its own r²SCAN lattice in the plane, and 11 Å of amorphous Al₂O₃, of about 3.2 g/cm³. The channel's two faces have 14 Ga–O, 12 N–Al, 3 N–H and 1 Ga–H bonds. The film has just enough oxygen to close every shell. The learned potentials NEP89 and PET-MAD melted the film and cooled it over about 110 ps, with restraints that kept the faces' chosen bonds, the layers and a small dipole, and hindered its crystallising. It was chosen from several such quenches for a clean gap and a weak field in the channel, in r²SCAN. r²SCAN made and undid 24 defects in it, to let it settle, and relaxed its atoms and its period. A real interface has many local structures, and this is only one model. The disorder of so small a cell leaves a built-in field of about 0.9 V/nm in the film, in HSE06, which shifts its levels with depth. The Al₂O₃ has partly ordered, following the crystal, with its O in five planes, so it is no true glass, though its band edges are taken as the glass's.", "method": "Plane-wave PAW DFT in our DFT code, with waves that fade out about a cutoff of 510 eV and end at 561, the one k-point (¼, ¼, ¼) and 0.01 eV of Gaussian smearing. A model of springs sketched routes for this step, with its possible partners and the sides from which they meet. PET-MAD and another learned potential followed those, and proposed 4 routes. The meta-GGA r²SCAN took a single point at each one's top, and relaxed the ends of each, with all atoms free in a fixed lattice. It ran a climbing-image nudged elastic band of five inner images on 1 of them. The screened hybrid HSE06 then relaxed that route's ends and band again. The values in the double range-separated hybrid HISS are single points on HSE06's structures. The values in r²SCAN+rVV10 and the GGA RPBE are single points on r²SCAN's structures. The periodic images of each stage's fitted dipole are removed by this study's own model of layered dielectrics. Every functional's start, top and end were solved with a search for lower electronic states. This is one step at one site of one model, and another mechanism can be lower. The energies have no vibrations, tunnelling or temperature.", "known_errors": "Against 10 measured activation energies of H₂'s reaction with dangling bonds and of the H's loss, with zero-point terms, HSE06 was 0.35 eV off on average (16% of their size). That missed our marks, but beat predicting no change between like cases. The others' mean misses were: HISS 0.36 eV (17%), r²SCAN 0.39 eV (18%). At the Si and Ge of a channel, its barriers counted from H₂ in the gas were on average 0.33 eV too low (21%), and its energies to free an H atom 0.48 eV too high (18%). Some of the measured barriers count from H₂ dissolved in the oxide, which could move that first error by 0.1 eV (6%) either way. Those are all in Si, SiGe, SiC or SiO₂, and no other material's, passivant's or step's energy was checked. In 162 cases drawn at random, a wider search from another seed found a top over 0.1 eV lower in r²SCAN for 11, by up to 1.05 eV (65% of its barrier). In 124 cases, VASP's r²SCAN barrier on the same structures differed by 0.01 eV on average (0.9%).", "notes": ["The path was begun for the named step, so a more direct one between these ends can be much lower.", "In HSE06 and r²SCAN the step between the relaxed ends differs from its name, as O197–H287 also breaks and O286–H287 also forms.", "In HSE06 and r²SCAN the molecule has already come apart at the start, which lacks O286–H287.", "In HSE06 the path passes a well of at least 0.29 eV, so it is more than one step, and only one of its tops was climbed.", "In r²SCAN the top still has the end's bonds unstretched. They change between other images, where a top of their own wasn't climbed, and could be higher.", "In r²SCAN the path passes a well of at least 0.31 eV, so it is more than one step, and only one of its tops was climbed.", "The two paths differ in whether Al275–O286 changes, so some of the functionals' spread may come from that."], "conventions": "The reaction energy is the end's less the start's. Each is this route's own local minimum, with the reactants or the products side by side, and their lowest form can lie well under it. Atoms keep their numbers in the clean stack, but for added ones and the site's own H, which follow those, and z runs across the layers. Each near atom is given in one periodic image, so a bond may cross the cell's edge. An IAO charge is an atom's charge in our DFT code's intrinsic atomic orbitals.", "bonds_in_HSE06": {"broken": ["O155–Al228", "Al178–O286", "O197–H287", "O212–Al228", "O286–H288"], "formed": ["O154–H288", "Al214–O238", "Al275–O286", "O286–H287"]}, "reaction_energy_eV": {"HSE06": 0.51, "HISS": 0.49, "r²SCAN": 0.52, "r²SCAN+rVV10": 0.52, "RPBE": 0.6}, "paths": {"HSE06": {"distance_along_it_angstrom": [0.0, 1.36, 2.7, 4.14, 5.77, 6.8, 7.73], "uncorrected_energy_eV": [0.0, 0.76, 0.47, 0.55, 1.07, 0.63, 0.52], "lengths_angstrom": {"O154–Al275": [1.94, 2.41, 2.49, 2.81, 3.0, 2.84, 2.21], "O154–H288": [2.24, 1.43, 0.97, 0.96, 0.95, 0.97, 1.0], "O155–Al228": [2.12, 2.68, 2.82, 2.86, 2.86, 2.87, 2.89], "Al178–O286": [1.97, 1.98, 1.93, 2.58, 2.77, 2.73, 2.38], "O197–H287": [1.0, 0.98, 0.97, 1.49, 1.53, 1.56, 1.59], "O212–Al228": [2.23, 2.61, 2.75, 2.74, 2.68, 2.7, 2.75], "Al214–O238": [2.64, 2.38, 2.26, 2.24, 2.29, 2.25, 2.16], "Al275–O286": [2.33, 1.99, 1.92, 1.91, 1.91, 1.9, 2.0], "O286–H287": [2.67, 2.46, 2.08, 1.01, 1.0, 1.0, 0.99], "O286–H288": [0.96, 1.05, 2.18, 2.07, 1.74, 2.37, 2.83]}}, "r²SCAN": {"distance_along_it_angstrom": [0.0, 1.42, 2.72, 4.14, 5.75, 6.8, 7.75], "uncorrected_energy_eV": [0.0, 0.8, 0.49, 0.56, 1.09, 0.65, 0.52], "lengths_angstrom": {"O154–Al275": [1.95, 2.36, 2.48, 2.81, 2.99, 2.83, 2.19], "O154–H288": [2.26, 1.41, 0.97, 0.97, 0.96, 0.97, 1.01], "O155–Al228": [2.1, 2.72, 2.82, 2.86, 2.86, 2.87, 2.89], "Al178–O286": [1.98, 1.98, 1.94, 2.58, 2.75, 2.71, 2.37], "O197–H287": [1.01, 0.98, 0.97, 1.5, 1.55, 1.58, 1.61], "O212–Al228": [2.23, 2.66, 2.76, 2.76, 2.7, 2.72, 2.75], "Al214–O238": [2.6, 2.25, 2.2, 2.14, 2.17, 2.15, 2.13], "Al275–O286": [2.28, 2.0, 1.92, 1.91, 1.92, 1.9, 2.01], "O286–H287": [2.67, 2.42, 2.06, 1.02, 1.01, 1.0, 1.0], "O286–H288": [0.97, 1.07, 2.2, 2.09, 1.79, 2.41, 2.85]}}}, "hydrogen's_vibrations_in_r²SCAN": {"moving_atoms_with_all_others_held": ["H287", "H288"], "harmonic_modes_per_cm": {"start": [766, 878, 1106, 1395, 2810, 3569], "top": ["511i", 890, 950, 1216, 2806, 3750], "end": [854, 1057, 1132, 1181, 2787, 2972]}, "zero_point_energy_to_add_eV": {"barrier": {"H": -0.057, "D": -0.04}, "reverse_barrier": {"H": -0.023, "D": -0.016}, "reaction_energy": {"H": -0.033, "D": -0.024}}}, "electrons_in_HSE06": {"gap of GaN, eV": 3.21, "start": {"iao_charges": {"O286": -0.73, "H287": 0.37, "H288": 0.38, "O154": -0.83, "Al275": 1.29}}, "top": {"iao_charges": {"O286": -0.79, "H287": 0.38, "H288": 0.36, "O154": -0.72, "Al275": 1.3}}, "end": {"iao_charges": {"O286": -0.77, "H287": 0.38, "H288": 0.37, "O154": -0.71, "Al275": 1.29}}}, "ends_in_HSE06": {"start": [{"atom": "O286", "bonds_angstrom": {"H288": 0.965, "Al276": 1.936, "Al178": 1.969}, "bond_angles_degrees": [91.2, 92.9, 149.9]}, {"atom": "H287", "bonds_angstrom": {"O197": 1.0}}, {"atom": "H288", "bonds_angstrom": {"O286": 0.965}}, {"atom": "O154", "bonds_angstrom": {"Al276": 1.841, "Ga139": 1.873, "Al275": 1.938}, "bond_angles_degrees": [111.8, 115.0, 133.1]}, {"atom": "Al275", "bonds_angstrom": {"O165": 1.817, "O176": 1.923, "O154": 1.938, "O151": 1.943, "O267": 2.022}}], "end": [{"atom": "O286", "bonds_angstrom": {"H287": 0.995, "Al276": 1.879, "Al275": 1.999}, "bond_angles_degrees": [102.5, 110.6, 116.7]}, {"atom": "H287", "bonds_angstrom": {"O286": 0.995}}, {"atom": "H288", "bonds_angstrom": {"O154": 1.0}}, {"atom": "O154", "bonds_angstrom": {"H288": 1.0, "Al276": 1.912, "Ga139": 1.959, "Al275": 2.21}, "bond_angles_degrees": [88.5, 99.9, 101.1, 111.0, 112.3, 134.2]}, {"atom": "Al275", "bonds_angstrom": {"O165": 1.863, "O176": 1.868, "O151": 1.89, "O286": 1.999, "O267": 2.043, "O154": 2.21}}]}, "near_atoms_in_HSE06_angstrom": {"start": {"H288": [1.33, 0.6, 1.73], "O154": [0.19, -0.17, -0.04], "O286": [0.7, 0.07, 2.23], "Al275": [-0.96, 1.05, 0.94], "Al276": [0.9, -1.46, 1.06], "Ga139": [0.42, 0.24, -1.85], "H287": [2.63, 1.91, 2.31], "O165": [-2.43, 0.96, -0.12], "O151": [-0.08, 2.62, 0.19], "N134": [-1.34, -0.24, -2.51], "O267": [-1.88, -0.37, 2.05], "O164": [-2.43, -1.87, 0.12], "Ga149": [-1.85, -1.96, -1.72], "O234": [-0.21, -2.71, 1.86], "O153": [1.18, -2.83, -0.1], "Al211": [-3.36, -0.34, 0.66], "N124": [1.8, -0.96, -2.47], "O206": [2.54, -1.88, 1.84], "Al189": [-2.08, -2.24, 1.91], "O197": [1.72, 2.2, 2.6], "O176": [-1.85, 2.2, 2.2], "Al230": [1.31, 3.37, 1.26], "O158": [2.66, 2.98, 0.05], "Al178": [1.17, 1.02, 3.9], "O170": [-0.55, 0.91, 4.41], "O217": [0.94, -1.79, 4.2], "Al214": [4.12, -1.94, 0.96], "O207": [2.77, 0.1, 3.96], "O278": [4.19, 1.53, 2.0], "Al228": [4.3, 3.27, 0.85], "Al218": [4.2, 1.15, 3.71], "O212": [2.87, 4.41, 2.12], "O238": [4.28, -4.35, 2.05], "O274": [4.14, 2.75, 4.51], "O155": [4.65, 5.18, 0.0]}, "top, those over 0.1 Å from the start": {"H288": [0.0, 0.0, 0.0], "O154": [0.39, -0.72, -0.49], "O286": [0.41, 0.17, 1.68], "Al275": [-1.07, 1.28, 1.21], "Al276": [0.97, -1.57, 1.04], "Ga139": [0.53, 0.17, -2.17], "H287": [1.11, 0.86, 1.87], "O165": [-2.3, 0.92, -0.07], "O267": [-1.97, -0.34, 2.13], "O153": [1.37, -2.99, -0.05], "N124": [1.93, -1.05, -2.59], "O206": [2.52, -1.78, 1.92], "O197": [1.42, 2.14, 2.64], "O176": [-2.0, 2.29, 2.33], "Al230": [1.32, 3.36, 1.4], "O158": [2.7, 2.91, 0.14], "Al178": [1.18, 1.3, 4.09], "Al214": [4.08, -2.08, 1.03], "O207": [2.62, 0.18, 4.03], "O278": [4.31, 1.33, 2.0], "Al228": [4.3, 2.79, 0.96], "Al218": [4.1, 1.14, 3.69], "O212": [2.67, 4.46, 2.28], "O238": [4.16, -4.14, 2.03], "O274": [4.04, 2.76, 4.47], "O155": [4.55, 5.45, -0.05]}, "end, those over 0.1 Å from the start": {"H288": [-0.87, -0.92, -0.17], "O154": [0.01, -0.43, -0.18], "O286": [0.61, 0.2, 1.98], "Al275": [-0.91, 1.13, 1.08], "Ga139": [0.42, 0.21, -1.98], "H287": [1.33, 0.88, 1.95], "O164": [-2.25, -1.81, 0.08], "Ga149": [-1.85, -2.02, -1.83], "O153": [1.27, -2.81, -0.06], "O206": [2.53, -1.8, 1.95], "O197": [1.59, 2.25, 2.72], "Al230": [1.38, 3.37, 1.42], "O158": [2.73, 2.91, 0.15], "Al178": [1.18, 1.25, 4.03], "Al214": [4.1, -2.13, 1.07], "O207": [2.66, 0.16, 4.05], "O278": [4.34, 1.3, 1.99], "Al228": [4.34, 2.75, 0.96], "O212": [2.7, 4.55, 2.25], "O238": [4.15, -4.07, 2.04], "O155": [4.59, 5.45, -0.06]}}, "run_times": ["r²SCAN relaxation in our DFT code (285 atoms): 92 s on 16 vCPUs (AMD EPYC).", "r²SCAN single point with a search for lower states in our DFT code (285 atoms): 141 s on 16 vCPUs (AMD EPYC).", "sketches of the reaction's routes from a model of springs: 4 s on 2 vCPUs (AMD EPYC).", "searches for saddles and their ends with a learned potential, and not DFT (288 atoms): 74 s on one shared H100.", "r²SCAN single point in our DFT code, 4 runs (288 atoms): 42 to 139 s each on 16 vCPUs (AMD EPYC, Intel Xeon).", "r²SCAN relaxation of a reaction's end in our DFT code, 5 runs (288 atoms): 120 to 797 s each on 16 vCPUs (Intel Xeon).", "r²SCAN relaxation of a reaction's end in our DFT code, 3 runs (288 atoms): 12 to 20 s each on one H100.", "search of the reaction's routes with the learned potential PET-MAD (288 atoms): 1,201 s on 16 vCPUs (Intel Xeon).", "r²SCAN elastic band in our DFT code (288 atoms): 47 s on one H100.", "r²SCAN single point with a search for lower states in our DFT code, 3 runs (288 atoms): 13 to 17 s each on one H100.", "HSE06 relaxation in our DFT code (285 atoms): 342 s on 16 vCPUs (AMD EPYC).", "HSE06 single point with a search for lower states in our DFT code (285 atoms): 611 s on 32 vCPUs (AMD EPYC).", "HSE06 relaxation of a reaction's end in our DFT code, 2 runs (288 atoms): 16 to 20 s each on one H100.", "HSE06 elastic band in our DFT code (288 atoms): 106 s on one H100.", "HSE06 single point with a search for lower states in our DFT code, 3 runs (288 atoms): 39 to 43 s each on one H100.", "HISS single point with a search for lower states in our DFT code, 3 runs (288 atoms): 62 to 109 s each on one H100.", "HISS single point with a search for lower states in our DFT code (285 atoms): 607 s on 32 vCPUs (AMD EPYC).", "RPBE single point with a search for lower states in our DFT code, 3 runs (288 atoms): 13 to 20 s each on one H100.", "RPBE single point with a search for lower states in our DFT code (285 atoms): 323 s on 16 vCPUs (Intel Xeon).", "r²SCAN+rVV10 single point with a search for lower states in our DFT code, 3 runs (288 atoms): 13 to 25 s each on one H100.", "r²SCAN+rVV10 single point with a search for lower states in our DFT code (285 atoms): 280 s on 16 vCPUs (Intel Xeon).", "r²SCAN displacements of hydrogen in our DFT code, 3 runs (288 atoms): 385 to 1,931 s each on 16 vCPUs (AMD EPYC, Intel Xeon)."]}